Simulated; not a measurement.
{"formula": "C14H15N3S", "space_group": "P-1", "property": "band gap", "method": {"name": "HSE06, without phonons or spin–orbit coupling, but for the values that name the coupling", "program": "dft", "known_error": ""}, "notes": ["HSE06's band edges were sought on its k-mesh, at points where the ground state's bands lie at or near their edges, and where its own levels pointed to a narrower gap. So a place that symmetry doesn't fix is usually taken from those bands, and is only rough.", "Coordinates of k are in the reciprocal axes of the conventional cell."], "structure": {"cell": {"a": 8.583, "b": 8.918, "c": 9.324, "alpha": 103.37, "beta": 95.38, "gamma": 112.37}, "sites": [["C", "2i", 0.0148, 0.1664, 0.3117], ["C", "2i", 0.0289, 0.4631, 0.7844], ["C", "2i", 0.0545, 0.3194, 0.78], ["C", "2i", 0.1156, 0.7714, 0.9016], ["C", "2i", 0.1345, 0.6186, 0.8939], ["C", "2i", 0.1848, 0.3239, 0.8871], ["C", "2i", 0.2259, 0.921, 0.0059], ["C", "2i", 0.2706, 0.6246, 0.9991], ["C", "2i", 0.2898, 0.4729, 0.9946], ["C", "2i", 0.3639, 0.9267, 0.104], ["C", "2i", 0.3858, 0.7815, 0.1007], ["C", "2i", 0.383, 0.6192, 0.6445], ["C", "2i", 0.4615, 0.3029, 0.4165], ["C", "2i", 0.4871, 0.2651, 0.5623], ["H", "2i", 0.0249, 0.7977, 0.307], ["H", "2i", 0.0708, 0.5411, 0.299], ["H", "2i", 0.1459, 0.298, 0.1825], ["H", "2i", 0.1665, 0.1294, 0.4698], ["H", "2i", 0.203, 0.2089, 0.8811], ["H", "2i", 0.2062, 0.0351, 0.0113], ["H", "2i", 0.291, 0.5005, 0.5637], ["H", "2i", 0.3166, 0.7034, 0.6621], ["H", "2i", 0.3918, 0.4776, 0.0763], ["H", "2i", 0.3826, 0.6543, 0.3737], ["H", "2i", 0.3956, 0.2828, 0.631], ["H", "2i", 0.4156, 0.5963, 0.7507], ["H", "2i", 0.4707, 0.1335, 0.5427], ["H", "2i", 0.4545, 1.0466, 0.1809], ["H", "2i", 0.4947, 0.7872, 0.1741], ["N", "2i", 0.0245, 0.2342, 0.1964], ["N", "2i", 0.1687, 0.188, 0.3872], ["N", "2i", 0.3147, 0.2678, 0.3368], ["S", "2i", 0.1684, 0.9344, 0.6331]], "relaxed_in": "r²SCAN+rVV10", "starting_structure": "a measured one from the Crystallography Open Database"}, "values": {"band_gap_eV": 3.55, "gap_type": "indirect", "valence_top_at": "zone-boundary point k = (0, 0, 0.5)", "conduction_bottom_at": "zone-boundary point k = (0, 0.5, 0)", "least_direct_gap_eV": 3.62, "least_direct_gap_at": "near k = (−0.07, 0.45, 0.25)", "band_gap_with_spin_orbit_eV": 3.55}, "ground_state": {"method": "r²SCAN+rVV10", "program": "dft", "energy_above_hull_meV_per_atom": 185, "band_gap_eV": 2.82, "magnetic_order": "none"}, "notes_on_the_results": {"notes": ["Spin–orbit coupling doesn't change the gap in r²SCAN on this structure, and so is taken not to change HSE06's.", "The remaining notes are on the crystal's structure and ground state.", "Its volume ends 7% smaller than in the measured structure from which it began. The calculation leaves out thermal and zero-point expansion."]}, "run_times": {"this_property": ["HSE06 single point with band energies (66 atoms, 18 k-points, bands at 9 k-points): 20 s on 32 vCPUs (AMD EPYC).", "r²SCAN single point, 2 runs (66 atoms): 7 s (18 k-points) and 20 s (64 k-points) on 16 vCPUs (AMD EPYC).", "r²SCAN single point with band energies, 2 runs (66 atoms, 18 k-points): 16 s (bands at 76 k-points) and 23 s (bands at 60 k-points) on 16 vCPUs (AMD EPYC).", "r²SCAN+SOC single point with band energies (66 atoms, 18 k-points, with a search for the band edges over many further k-points): 23 s on 16 vCPUs (AMD EPYC).", "Together these used 34 vCPU-minutes.", "Of these, the runs added for a study of the band edges with spin–orbit coupling (methods run: r²SCAN, r²SCAN+SOC) used 24 vCPU-minutes.", "A calculation may also rest on runs that weren't added for it."]}}